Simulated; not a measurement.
{"reaction": "Te(NHMe)2 → TeH(NHMe) + HN=CH2", "what": "β-Hydride elimination from NHMe in bis(methylamido)tellurium, in the gas", "ligands": {"NHMe": "methylamido"}, "about": "Each species is calculated as one uncharged molecule in vacuum, in its lowest form found, whatever its form in a real solid, liquid or vapour. Molecules are chosen to fill series, and some have never been made.", "series": ["β-Hydride elimination from NHMe in M(NHMe)2, in the gas", "β-Hydride elimination from X in TeX2, in the gas"], "method": {"program": "The DFT code, in Gaussian basis sets, with all electrons and scalar relativity (X2C).", "structures": "Shapes, conformers and spins were searched with the learned potential OrbMol-v2. The lowest few of each spin were then relaxed in PBE0-D3(BJ), which also gave the harmonic vibrations. That used x2c-TZVPPall on C and H, and the energies' basis on other atoms.", "energies": "Single points on those structures, each with a search for lower electronic states, in x2c-TZVPPall (quadruple zeta from K on) with added diffuse functions, and with no counterpoise correction. Open shells are unrestricted, and so is a singlet where that lowers it. Each species has the spin that is lowest in ωB97M-V, which is the main method. ωB97M(2) is a double hybrid.", "CCSD(T)": "On restricted Hartree–Fock orbitals, in x2c-TZVPPall, plus MP2's change on going to x2c-QZVPPall with added diffuse functions. Hf to Hg instead have cc-pwCVTZ-PP and cc-pwCVQZ-PP, with core potentials. The valence is correlated, with any shells just under it, and the rest is frozen. It isn't extrapolated to a complete basis.", "thermal_terms": "An ideal gas at 1 bar, of rigid rotors with PBE0-D3(BJ)'s unscaled harmonic vibrations. The entropy of modes under about 100 cm⁻¹ is damped by Grimme's formula. Only one conformer counts, so entropies and free energies of floppy molecules are rough. All the methods share these terms, and the spin–orbit shift.", "charges_and_bond_orders": "Intrinsic charges and spin populations come from the DFT code's own form of intrinsic atomic orbitals, and bond orders are Wiberg–Mayer indices in similar orbitals.", "spin_orbit_coupling": "Its shift is that of self-consistent two-component PBE0, in a triple-zeta basis with spin–orbit core potentials on heavy atoms. A light degenerate radical has its first-order lowering instead, and a free F, Cl or Br atom has its hydride's shift plus that lowering (an atom's from the DFT code's built-in PBE atom)."}, "check_against_measurements": "This kind of step is unchecked, as the check had no such case. On 16 measured enthalpies of reductive elimination (of H2, CH4, SiH4 or a halogen, mostly from groups 13 and 14), ωB97M-V is off by a mean of 11 kJ/mol (3.7%), and passes the marks that were set beforehand.", "check_of_the_search": "Of 139 random reactions that were searched again, with 2.5 times the effort and other random starts, 0 of 263 species and 2 of 32 saddles came out over 4 kJ/mol lower. The largest fall in a barrier was 41 kJ/mol (13%). The reaction enthalpies moved by a mean of 0.1 kJ/mol (0.04%). That leaves out 1 whose repeat hadn't ended.", "products_less_reactants": {"enthalpy_at_298_K_kJ_per_mol": {"ωB97M-V": 80.9, "PBE0-D3(BJ)": 94.1, "r²SCAN-D4": 88.4, "ωB97M(2)": 84.1, "CCSD(T)": 76.2}, "agreement": "The 5 values agree on its sign. They span 18 kJ/mol, or 22% of ωB97M-V's.", "its_parts_kJ_per_mol": {"ωB97M-V electronic energy": 98.1, "spin–orbit shift": 0.0, "PBE0-D3(BJ) zero-point energy": -19.4, "heating to 298 K": 2.2}, "PBE0-D3(BJ)_entropy_at_298_K_J_per_mol_K": 167, "ωB97M-V_Gibbs_energy_at_1_bar_kJ_per_mol": {"298 K": 31, "500 K": -3, "700 K": -37}, "D3(BJ)_dispersion's_part_of_PBE0's_value_kJ_per_mol": 9.1}, "barrier": {"path": "One step, in the reactant's spin, in which a hydrogen moves from the ligand's β carbon to the centre, through a four-membered ring. No other mechanism was searched, and one may be faster.", "search": "It's the lowest found in 24 tries with the learned potential OrbMol-v2, refined in PBE0-D3(BJ). Only the potential's own saddle, which lies close by, was followed downhill to both sides.", "check_against_measurements": "This reaction counts as unchecked, as the check had too few cases like it. A check on 9 measured activation energies (of β-hydride elimination from alkyls of B, Al and Ga, and of the decay of SiH4, Si2H6 and GeH4) missed its marks, as only 5 gave a saddle in PBE0. With ωB97M-V added for such saddles, 9 of the same cases give one, and ωB97M-V is off by a mean of 10 kJ/mol (6.3%), and most on Si2H6, whose saddle lies under its products. Its changes between like molecules are 83% off, and too few are clear for a verdict.", "from_the_separate_reactants_to_the_saddle_without_tunnelling": {"enthalpy_at_298_K_kJ_per_mol": {"ωB97M-V": 211.7, "PBE0-D3(BJ)": 186.9, "r²SCAN-D4": 166.8, "ωB97M(2)": 205.9, "CCSD(T)": 193.4}, "agreement": "The 5 values agree on its sign. They span 45 kJ/mol, or 21% of ωB97M-V's.", "its_parts_kJ_per_mol": {"ωB97M-V electronic energy": 231.3, "spin–orbit shift": -1.9, "PBE0-D3(BJ) zero-point energy": -17.1, "heating to 298 K": -0.7}, "PBE0-D3(BJ)_entropy_at_298_K_J_per_mol_K": -1, "ωB97M-V_Gibbs_energy_at_1_bar_kJ_per_mol": {"298 K": 212, "500 K": 212, "700 K": 212}, "D3(BJ)_dispersion's_part_of_PBE0's_value_kJ_per_mol": 2.2}, "saddle_in_PBE0-D3(BJ)": {"imaginary_wavenumber_cm⁻¹": 721, "breaking": [{"bond": "C–H", "length_Å": 1.376, "order": 0.46}, {"bond": "Te–N", "length_Å": 2.571, "order": 0.42}], "forming": [{"bond": "Te–H", "length_Å": 1.921, "order": 0.44}], "moving_hydrogen's_intrinsic_charge_e": 0.03, "centre's_intrinsic_charge_e": 0.47, "atoms_Å": "Te 0.000 0.000 0.000; C 2.420 -1.244 -0.163; N 2.105 -0.970 1.113; H 3.141 -0.567 -0.624; H 1.376 -0.902 -0.992; H 2.474 -2.278 -0.516; H 1.672 -1.784 1.542; C -3.023 0.031 -0.612; N -1.777 0.749 -0.492; H -2.865 -1.009 -0.326; H -3.796 0.449 0.042; H -3.405 0.044 -1.639; H -1.832 1.728 -0.723"}}, "rates": {"method": "Transition-state theory for this one path, with no tunnelling or recrossing. It's capped where the step or its reverse would outrun the collisions of hard spheres 5 Å across. It's the forward rate alone, in the high-pressure limit, so a small molecule at a reactor's pressure can be far slower, and a surface far faster. The rates aren't checked against measurements, and an error of 10 kJ/mol changes one 8-fold at 300 °C. The methods share their entropies, whose error can be tenfold too, and isn't in the spread.", "200 °C": {"log10_of_the_rate_per_s": {"ωB97M-V": -10.4, "PBE0-D3(BJ)": -7.7, "r²SCAN-D4": -5.5, "ωB97M(2)": -9.8, "CCSD(T)": -8.4}, "spread_across_methods_in_powers_of_ten": 5.0, "in_ωB97M-V": {"set_by": "the saddle", "ΔH_kJ_per_mol": 211, "log10_of_the_prefactor_of_exp(−ΔH/RT)_per_s": 12.9}}, "300 °C": {"log10_of_the_rate_per_s": {"ωB97M-V": -6.3, "PBE0-D3(BJ)": -4.0, "r²SCAN-D4": -2.2, "ωB97M(2)": -5.7, "CCSD(T)": -4.6}, "spread_across_methods_in_powers_of_ten": 4.1, "in_ωB97M-V": {"set_by": "the saddle", "ΔH_kJ_per_mol": 211, "log10_of_the_prefactor_of_exp(−ΔH/RT)_per_s": 13.0}}, "400 °C": {"log10_of_the_rate_per_s": {"ωB97M-V": -3.3, "PBE0-D3(BJ)": -1.4, "r²SCAN-D4": 0.1, "ωB97M(2)": -2.9, "CCSD(T)": -1.9}, "spread_across_methods_in_powers_of_ten": 3.5, "in_ωB97M-V": {"set_by": "the saddle", "ΔH_kJ_per_mol": 211, "log10_of_the_prefactor_of_exp(−ΔH/RT)_per_s": 13.1}}}, "species": [{"species": "Te(NHMe)2", "name": "bis(methylamido)tellurium", "formula": "C2H8N2Te", "spin": "singlet", "starts_relaxed": {"by the learned potential": 32, "by DFT, until clearly higher": 3}, "in_PBE0-D3(BJ)": {"bonds_to_the_centre": [{"ligand": "NHMe", "count": 2, "distances_Å": {"Te–N": 2.001}, "bond_order": 0.9, "relaxed_force_constant_N_per_m": 254, "ligand's_intrinsic_charge_e": -0.3}], "angles_degrees": {"N–Te–N": [107]}, "centre's_charge_e": {"intrinsic": 0.61, "Bader": 0.92}, "dipole_moment_D": 1.93, "highest_filled_level_eV": -5.99, "orbital_gap_eV": 5.51, "zero_point_energy_kJ_per_mol": 284.1, "entropy_at_298_K_J_per_mol_K": 369, "strongest_harmonic_infrared_bands_[cm⁻¹,km/mol]": [[474, 193], [657, 50], [1117, 83], [3006, 145], [3063, 75]], "atoms_Å": "Te 0.000 0.000 0.000; C 1.804 0.296 2.404; N 1.746 0.079 0.973; H 1.042 -0.316 2.890; H 1.640 1.337 2.707; H 2.779 -0.018 2.789; H 2.460 0.579 0.466; C -1.268 2.394 1.340; N -0.803 1.830 0.089; H -1.811 1.628 1.896; H -0.467 2.771 1.986; H -1.960 3.218 1.143; H -0.329 2.500 -0.497"}}, {"species": "TeH(NHMe)", "name": "hydrido(methylamido)tellurium", "formula": "CH5NTe", "spin": "singlet", "starts_relaxed": {"by the learned potential": 24, "by DFT, until clearly higher": 3}, "in_PBE0-D3(BJ)": {"bonds_to_the_centre": [{"ligand": "H", "count": 1, "distances_Å": {"Te–H": 1.677}, "bond_order": 0.94, "relaxed_force_constant_N_per_m": 247, "ligand's_intrinsic_charge_e": -0.06}, {"ligand": "NHMe", "count": 1, "distances_Å": {"Te–N": 2.013}, "bond_order": 0.94, "relaxed_force_constant_N_per_m": 252, "ligand's_intrinsic_charge_e": -0.26}], "angles_degrees": {"H–Te–N": [98]}, "centre's_charge_e": {"intrinsic": 0.32, "Bader": 0.66}, "dipole_moment_D": 1.22, "highest_filled_level_eV": -6.28, "orbital_gap_eV": 5.21, "zero_point_energy_kJ_per_mol": 159.5, "entropy_at_298_K_J_per_mol_K": 309, "strongest_harmonic_infrared_bands_[cm⁻¹,km/mol]": [[511, 51], [744, 53], [2054, 93], [2996, 66], [3071, 30]], "atoms_Å": "Te 0.000 0.000 0.000; H -1.432 0.666 0.562; C -1.698 -1.142 -2.154; N -0.546 -0.293 -1.915; H -1.819 -1.284 -3.232; H -1.525 -2.120 -1.703; H -2.641 -0.748 -1.752; H -0.639 0.599 -2.380"}}, {"species": "HN=CH2", "name": "methanimine", "formula": "CH3N", "smiles": "C=N", "spin": "singlet"}], "run_times": ["search over shapes, conformers and spins, with the learned potential OrbMol-v2, 3 runs (5 to 13 atoms): 16 to 92 s each on 4 vCPUs (AMD EPYC).", "PBE0-D3(BJ) relaxations and vibrations, in the DFT code, 3 runs (5 to 13 atoms): 31 to 251 s each on 4 vCPUs (AMD EPYC).", "single points in four functionals, with PBE0's charges and bond orders, in the DFT code, 4 runs (5 to 13 atoms): 21 to 177 s each on 4 vCPUs (AMD EPYC).", "PBE0 single points without and with spin–orbit coupling, in the DFT code, 4 runs (5 to 13 atoms): 6 to 16 s each on 4 vCPUs (AMD EPYC).", "CCSD(T) in a triple-zeta basis, and MP2 in a quadruple-zeta one, in the DFT code, 2 runs (13 atoms): 60 to 67 s each on 16 vCPUs (AMD EPYC).", "CCSD(T) in a triple-zeta basis, and MP2 in a quadruple-zeta one, in the DFT code (8 atoms): 15 s on 8 vCPUs (AMD EPYC).", "CCSD(T) in a triple-zeta basis, and MP2 in a quadruple-zeta one, in the DFT code (5 atoms): 10 s on 4 vCPUs (AMD EPYC).", "search for the saddle point, with the learned potential OrbMol-v2 (13 atoms): 295 s on 4 vCPUs (AMD EPYC).", "PBE0-D3(BJ) saddle search and vibrations, in the DFT code (13 atoms): 126 s on 4 vCPUs (AMD EPYC)."]}